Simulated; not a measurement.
{"material": "amorphous SiO₂/largely crystalline HfO₂ with an oxide layer of 75% Al and 25% Li", "family": "dipole layers between amorphous silica and largely crystalline hafnia", "design": {"dopant": "Al", "codopant": "Li", "share": 25}, "added_cations_1e14_per_cm2": {"Al": 5.44, "Li": 1.81}, "method": "Learned potentials made this structure. NEP89 quenched the two films, and PET-MAD relaxed them, and then, with every mass set to 25 u, melted the middle of the stack at 5000 K, held it at 3200 K for 4.5 ps, cooled it to 1400 K in 9 ps and then to 100 K, and relaxed it. r²SCAN at 500 eV (PAW, Γ point, dipole correction) then relaxed it for up to 12 steps, towards 0.12 eV/Å. Atoms tagged 0 stayed where the potentials put them, and those tagged 2 moved as one body. The undoped stacks' and crystalline oxides' values were calculated beforehand in the DFT code, with the same PAW files. A threshold shift is the vacuum step of a blank, which is the same stack with a layer of HfO₂, less this stack's.", "check_against_measurements": "This method missed its check: for six elements, differences between mean shifts were 0.32 V off, where 0.25 was allowed and predicting no change gives 0.44. That supports a large change's direction, and not its size. The other quantities are unchecked. Measured with Al alone, in other stacks: +40 mV for each 10¹⁴/cm² (Suarez-Segovia et al., IEEE Electron Device Letters), and +0.12 V for 0.56 nm of its oxide (Zheng et al., IEEE Transactions on Electron Devices, 2022). No measured shift was compared for Li.", "limits": "There is no silicon channel, gate metal or fixed charge, and the layer was put at the interface by hand. The potentials have no explicit long-range electrostatics. PET-MAD's energies favour large dipoles more than r²SCAN's do, so it probably exaggerates differences between layers. The slab's free faces can set its gap. The melt's height is fixed by an assumed volume for each oxide, which the added thickness mostly repeats.", "note": "This is one small glass. Its step scatters from glass to glass by 0.6 to 1.2 V, depending on the layer, so only the mean of many is a prediction. A state's shares are as the DFT code divides it among the atoms, and another division would give other shares.", "zero_of_the_shifts": "The blank only adds HfO₂ to HfO₂, which should shift nothing, yet its vacuum step lies 0.26 ± 0.05 V from that of the stack with no layer, for an unknown cause. So the zero of these shifts is unsure by about that much, and those from the blank were mostly more negative than the measured ones.", "threshold_shift_of_all_cells_V": {"mean": -0.305, "standard_error": 0.081, "cells": 128, "mean_from_the_stack_with_no_layer": -0.041}, "r2SCAN": {"vacuum_step_hafnia_less_silica_eV": -2.518, "slab_gap_eV": 3.792, "highest_filled_state_shares": {"O": 0.95, "Si": 0.04, "Hf": 0.0, "Al": 0.0, "Li": 0.0}, "lowest_empty_state_shares": {"O": 0.39, "Si": 0.0, "Hf": 0.6, "Al": 0.0, "Li": 0.0}, "threshold_shift_V": 0.59, "largest_force_left_eV_per_angstrom": 0.328, "dopants": {"Al": {"effective_coordination_number": 4.12, "oxygen_bond_angstrom": 1.783, "share_of_its_oxygens_on_Si": 0.48, "share_of_its_oxygens_on_Hf": 0.52}, "Li": {"effective_coordination_number": 2.8, "oxygen_bond_angstrom": 2.021, "share_of_its_oxygens_on_Si": 0.17, "share_of_its_oxygens_on_Hf": 0.83}}, "Si_O_Si_bridges": 44, "oxygens_on_one_Si": 9, "O_O_bonds": 0}, "structure_from_the_learned_potentials": {"cell_angstrom": [10.5, 10.5, 28.0], "elements": "O O O O Si O O Si Si Si O O Si O O O O Si Si O O O O O Si Si O Si O O O O O Si Si Si O Si Si Si Si O O O O O O Si O O O O O O O O O O Si Si Si O O Si O O Si O O O Si O O O O O Hf O O Hf O O O O Hf O O O O O O O Hf O Hf O Hf O O Hf O O Hf Hf Hf Hf O Hf Hf O O Hf O O Hf O O O O O O Hf Hf O Hf O O O O O Hf Hf Hf O O Hf O Hf O O Hf O O O Al O O Al O Al O O Li Al O Al O O Al O Li O", "tags": "101101000001100010010001011001010111111110001101100101011110111010010001211112222122122111112211122211121112211212122121211121121212222212211222111111111111111111", "positions_angstrom": [[2.767, 6.988, 9.588], [8.428, 9.501, 7.292], [1.261, 2.567, 9.406], [1.038, 5.717, 13.223], [6.46, 1.243, 5.815], [8.906, 8.328, 12.11], [7.334, 5.438, 5.532], [0.918, 10.482, 6.33], [5.293, 10.36, 8.06], [8.407, 6.592, 5.991], [3.147, 2.494, 5.898], [8.529, 5.877, 11.09], [8.026, 7.454, 11.054], [2.041, 4.934, 5.869], [6.105, 4.55, 7.782], [6.341, 0.931, 7.408], [5.073, 10.44, 9.656], [0.314, 2.493, 8.142], [7.405, 8.448, 7.987], [1.489, 0.003, 9.945], [0.814, 1.424, 7.052], [8.409, 8.034, 5.16], [5.873, 8.886, 7.599], [4.864, 5.406, 9.827], [0.693, 5.272, 6.736], [4.308, 0.666, 10.916], [3.176, 1.753, 10.61], [3.574, 0.929, 5.944], [9.287, 2.164, 8.535], [5.453, 2.838, 9.597], [3.861, 0.274, 7.419], [3.564, 10.027, 11.792], [2.281, 0.068, 5.432], [0.466, 9.572, 9.125], [3.76, 6.265, 10.611], [1.494, 4.931, 11.855], [6.617, 7.202, 11.797], [1.194, 6.702, 9.465], [9.119, 1.261, 9.892], [8.137, 4.676, 12.154], [2.312, 10.082, 12.785], [7.872, 6.982, 7.483], [10.147, 10.115, 5.381], [5.003, 0.852, 5.145], [4.172, 7.557, 11.464], [0.34, 8.054, 9.675], [0.218, 3.897, 7.401], [6.397, 2.453, 10.875], [1.506, 0.941, 12.443], [9.927, 5.966, 5.965], [1.153, 6.205, 7.964], [5.544, 9.172, 13.15], [7.592, 0.254, 5.155], [1.345, 8.809, 12.898], [3.555, 4.084, 7.909], [9.288, 3.671, 12.527], [3.073, 5.23, 11.643], [6.862, 3.812, 11.595], [1.539, 1.53, 10.684], [6.264, 4.364, 6.15], [5.329, 7.732, 12.525], [9.516, 10.261, 9.438], [0.744, 5.605, 10.567], [4.898, 4.13, 8.823], [10.204, 1.609, 11.093], [6.743, 2.852, 5.701], [3.355, 4.049, 6.283], [1.362, 3.342, 11.977], [0.94, 9.397, 7.534], [4.732, 4.597, 5.595], [8.635, 9.6, 5.682], [7.671, 8.203, 9.624], [4.577, 9.519, 21.039], [0.628, 8.094, 18.253], [4.982, 6.657, 13.747], [5.497, 6.255, 18.384], [6.768, 6.304, 14.932], [7.346, 0.773, 22.799], [2.048, 9.517, 20.833], [0.806, 2.519, 22.421], [7.346, 7.775, 22.811], [8.499, 9.356, 16.991], [7.346, 4.268, 22.805], [4.902, 4.273, 22.848], [4.56, 4.493, 17.538], [4.902, 7.767, 22.85], [4.581, 2.521, 21.034], [8.396, 7.658, 19.067], [8.713, 0.766, 19.302], [8.65, 4.261, 19.192], [3.899, 2.629, 17.386], [2.303, 7.505, 14.992], [6.051, 2.52, 22.428], [9.824, 9.519, 21.042], [0.188, 1.497, 16.208], [5.025, 5.28, 15.738], [7.805, 2.424, 18.532], [4.904, 0.772, 22.85], [7.297, 6.028, 20.85], [6.049, 9.519, 22.431], [0.282, 5.868, 17.208], [3.046, 7.785, 19.22], [7.646, 0.315, 15.858], [0.801, 6.02, 22.424], [2.296, 2.423, 18.59], [1.805, 9.74, 18.735], [8.726, 1.919, 16.692], [3.463, 7.769, 21.319], [6.045, 6.02, 22.431], [2.959, 4.436, 19.047], [3.159, 6.212, 17.081], [8.71, 7.771, 21.332], [0.853, 0.902, 18.318], [7.296, 9.521, 20.846], [7.432, 5.808, 18.687], [4.58, 6.022, 21.031], [10.158, 4.273, 22.852], [0.763, 10.1, 15.942], [2.099, 7.773, 22.797], [5.748, 9.078, 18.544], [9.826, 6.023, 21.038], [1.743, 6.24, 18.541], [7.574, 9.637, 18.783], [3.257, 0.701, 19.221], [3.466, 4.271, 21.316], [1.156, 3.058, 17.045], [7.445, 8.093, 14.725], [2.052, 2.522, 20.833], [6.675, 0.885, 17.873], [2.099, 4.266, 22.79], [4.472, 7.937, 17.779], [3.468, 0.77, 21.316], [8.714, 4.272, 21.331], [10.159, 0.771, 22.85], [9.828, 2.523, 21.038], [0.804, 9.517, 22.423], [10.059, 7.743, 14.809], [8.716, 0.771, 21.328], [2.099, 0.768, 22.787], [4.805, 8.113, 15.768], [9.65, 7.532, 16.822], [2.05, 6.026, 20.837], [10.157, 7.768, 22.855], [7.301, 2.525, 20.844], [0.03, 2.472, 12.739], [5.465, 1.46, 11.761], [7.98, 6.264, 16.748], [8.798, 8.75, 13.787], [7.642, 1.509, 10.441], [0.992, 7.345, 13.765], [3.132, 10.068, 14.328], [3.04, 9.395, 17.145], [0.549, 4.373, 15.803], [3.868, 6.632, 15.205], [6.412, 3.891, 18.05], [4.883, 9.618, 14.643], [7.683, 5.318, 13.614], [0.205, 2.38, 14.508], [2.193, 9.23, 15.591], [8.751, 10.435, 14.323], [4.884, 0.965, 17.265], [5.72, 0.334, 15.501]]}, "structure_after_r2SCAN": {"cell_angstrom": [10.5, 10.5, 28.0], "elements": "O O O O Si O O Si Si Si O O Si O O O O Si Si O O O O O Si Si O Si O O O O O Si Si Si O Si Si Si Si O O O O O O Si O O O O O O O O O O Si Si Si O O Si O O Si O O O Si O O O O O Hf O O Hf O O O O Hf O O O O O O O Hf O Hf O Hf O O Hf O O Hf Hf Hf Hf O Hf Hf O O Hf O O Hf O O O O O O Hf Hf O Hf O O O O O Hf Hf Hf O O Hf O Hf O O Hf O O O Al O O Al O Al O O Li Al O Al O O Al O Li O", "tags": "101101000001100010010001011001010111111110001101100101011110111010010001211112222122122111112211122211121112211212122121211121121212222212211222111111111111111111", "positions_angstrom": [[2.725, 7.219, 9.595], [8.428, 9.501, 7.292], [1.303, 2.581, 9.376], [0.97, 5.964, 13.331], [6.46, 1.243, 5.815], [9.103, 8.477, 12.015], [7.334, 5.438, 5.532], [0.918, 10.482, 6.33], [5.293, 10.36, 8.06], [8.407, 6.592, 5.991], [3.147, 2.494, 5.898], [8.566, 5.965, 11.026], [8.146, 7.556, 11.07], [2.041, 4.934, 5.869], [6.105, 4.55, 7.782], [6.341, 0.931, 7.408], [5.218, 10.466, 9.657], [0.314, 2.493, 8.142], [7.405, 8.448, 7.987], [1.511, -0.08, 9.88], [0.814, 1.424, 7.052], [8.409, 8.034, 5.16], [5.873, 8.886, 7.599], [4.687, 5.336, 9.871], [0.693, 5.272, 6.736], [4.404, 0.713, 10.845], [3.254, 1.724, 10.393], [3.574, 0.929, 5.944], [9.287, 2.164, 8.535], [5.538, 2.868, 9.586], [3.861, 0.274, 7.419], [3.589, 10.054, 11.641], [2.281, 0.068, 5.432], [0.408, 9.555, 9.086], [3.816, 6.507, 10.528], [1.567, 5.252, 11.957], [6.906, 7.332, 12.16], [1.183, 6.764, 9.437], [9.145, 1.301, 9.912], [8.233, 4.748, 12.094], [2.398, 10.258, 12.676], [7.872, 6.982, 7.483], [10.147, 10.115, 5.381], [5.003, 0.852, 5.145], [4.746, 7.755, 10.942], [0.219, 8.044, 9.615], [0.218, 3.897, 7.401], [6.45, 2.526, 10.889], [1.67, 1.148, 12.277], [9.927, 5.966, 5.965], [1.153, 6.205, 7.964], [5.636, 9.478, 12.907], [7.592, 0.254, 5.155], [1.379, 9.041, 12.8], [3.555, 4.084, 7.909], [9.427, 3.757, 12.303], [3.061, 5.897, 11.824], [6.917, 3.891, 11.599], [1.636, 1.428, 10.503], [6.264, 4.364, 6.15], [5.463, 8.008, 12.338], [9.504, 10.29, 9.461], [0.802, 5.72, 10.606], [4.898, 4.13, 8.823], [10.318, 1.651, 11.029], [6.743, 2.852, 5.701], [3.355, 4.049, 6.283], [1.604, 3.686, 12.16], [0.94, 9.397, 7.534], [4.732, 4.597, 5.595], [8.635, 9.6, 5.682], [7.623, 8.225, 9.655], [4.647, 9.953, 20.829], [0.723, 8.55, 18.086], [4.906, 7.036, 13.553], [5.571, 6.675, 18.223], [6.846, 6.599, 14.598], [7.416, 1.207, 22.589], [2.118, 9.952, 20.623], [0.876, 2.954, 22.212], [7.415, 8.21, 22.601], [8.549, 9.819, 16.771], [7.415, 4.702, 22.595], [4.972, 4.708, 22.638], [4.659, 4.915, 17.344], [4.972, 8.202, 22.64], [4.651, 2.956, 20.824], [8.469, 8.093, 18.821], [8.777, 1.198, 19.099], [8.739, 4.679, 19.003], [4.05, 3.038, 17.206], [2.342, 7.869, 14.913], [6.12, 2.954, 22.218], [9.894, 9.953, 20.832], [0.31, 1.909, 16.094], [5.138, 5.678, 15.547], [7.903, 2.859, 18.298], [4.974, 1.206, 22.64], [7.367, 6.462, 20.64], [6.119, 9.953, 22.221], [0.286, 6.297, 17.203], [3.144, 8.228, 19.026], [7.738, 0.782, 15.61], [0.87, 6.454, 22.214], [2.423, 2.869, 18.365], [1.89, 10.183, 18.52], [8.843, 2.358, 16.498], [3.532, 8.204, 21.109], [6.115, 6.455, 22.221], [3.066, 4.852, 18.868], [3.249, 6.6, 16.897], [8.78, 8.206, 21.122], [0.941, 1.373, 18.178], [7.365, 9.955, 20.636], [7.498, 6.203, 18.451], [4.649, 6.456, 20.821], [10.228, 4.708, 22.642], [0.889, 10.508, 15.85], [2.169, 8.207, 22.587], [5.779, 9.574, 18.344], [9.896, 6.458, 20.828], [1.817, 6.676, 18.357], [7.62, 10.097, 18.549], [3.359, 1.134, 19.017], [3.535, 4.705, 21.106], [1.372, 3.462, 16.747], [7.514, 8.4, 14.566], [2.122, 2.956, 20.623], [6.761, 1.343, 17.647], [2.169, 4.701, 22.58], [4.58, 8.349, 17.592], [3.537, 1.204, 21.106], [8.783, 4.706, 21.121], [10.229, 1.206, 22.641], [9.898, 2.958, 20.828], [0.874, 9.952, 22.213], [10.101, 8.141, 14.749], [8.786, 1.205, 21.118], [2.169, 1.202, 22.577], [4.876, 8.486, 15.585], [9.662, 7.924, 16.746], [2.119, 6.46, 20.627], [10.226, 8.202, 22.645], [7.371, 2.96, 20.634], [0.235, 2.635, 12.55], [5.462, 1.566, 11.763], [8.011, 6.642, 16.54], [8.861, 9.057, 13.647], [7.704, 1.562, 10.535], [0.997, 7.646, 13.755], [3.234, 10.346, 14.162], [3.162, 9.818, 16.975], [0.814, 4.466, 14.751], [3.927, 7.009, 15.072], [6.504, 4.331, 17.873], [5.018, 9.921, 14.429], [7.849, 5.337, 13.591], [0.327, 2.61, 14.316], [2.281, 9.594, 15.464], [8.779, 10.762, 14.081], [4.935, 1.286, 17.118], [5.817, 0.666, 15.281]]}, "run_times": ["melt and quench of 2 cells with the learned potential PET-MAD, 64 runs (162 atoms): 2,732 to 5,122 s each on 4 vCPUs (AMD EPYC, Intel Xeon).", "r²SCAN relaxation, 128 runs (162 atoms): 128 to 1,038 s each on 16 vCPUs (AMD EPYC, Intel Xeon).", "HSE06 single point, 4 runs (162 atoms): 562 to 957 s each on 16 vCPUs (AMD EPYC, Intel Xeon)."]}